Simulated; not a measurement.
{"formula": "Bi7Ta3O18", "space_group": "P1", "property": "point defect", "of": {"defect": "Co on Ta's site", "site": ["Ta", "1a", 0.1915, 0.8427, 0.188]}, "method": {"name": "HSE06 supercell at one k-point, with the atoms held where r²SCAN left them after a search in PBEsol, and corrected for its size", "program": "VASP 6.6.1, with our DFT code for the band gap and the permittivities, and pydefect 0.10.1 for the correction", "known_error": "Twelve levels of V to Ni in five semiconductors, none an oxide or halide, lay 0.2 eV too near the valence band on average and up to 0.75."}, "notes": ["Only the nearest neighbours are listed, so longer bonds may be left out.", "In such a compound of Bi and Ta, HSE06's gap may be too wide as well as too narrow, and the levels' depths err with it.", "The remaining notes are on the crystal's structure and ground state.", "With spin–orbit coupling a gap in r²SCAN is usually too narrow, so it needn't be nearer the real one than the gap without."], "caution": "Some of these results are doubtful; see the notes after them.", "values": {"host_band_gap_eV": 3.66, "stable_charges": null, "transition_levels": [{"charges": "0/-2", "above_valence_band_eV": null, "below_conduction_band_eV": null}, {"charges": "-2/-3", "above_valence_band_eV": 1.24, "below_conduction_band_eV": 2.43}]}, "structure": {"cell": {"a": 6.655, "b": 7.613, "c": 16.687, "alpha": 103.15, "beta": 94.23, "gamma": 90.06}, "sites": [["Bi", "1a", 0, 0, 0], ["Bi", "1a", 0.0025, 0.4811, 0.9764], ["Bi", "1a", 0.132, 0.0336, 0.5845], ["Bi", "1a", 0.1297, 0.5413, 0.6197], ["Bi", "1a", 0.2998, 0.9045, 0.7992], ["Bi", "1a", 0.3573, 0.3889, 0.7959], ["Bi", "1a", 0.4681, 0.7556, 0.016], ["Bi", "1a", 0.4751, 0.2534, 0.0173], ["Bi", "1a", 0.6162, 0.8046, 0.616], ["Bi", "1a", 0.6292, 0.2927, 0.5884], ["Bi", "1a", 0.669, 0.0984, 0.2009], ["Bi", "1a", 0.7206, 0.5939, 0.1897], ["Bi", "1a", 0.9013, 0.7033, 0.4116], ["Bi", "1a", 0.9587, 0.2159, 0.4048], ["Ta", "1a", 0.1915, 0.8427, 0.188], ["Ta", "1a", 0.1952, 0.341, 0.1902], ["Ta", "1a", 0.418, 0.4611, 0.4167], ["Ta", "1a", 0.4237, 0.9566, 0.4119], ["Ta", "1a", 0.828, 0.6462, 0.7936], ["Ta", "1a", 0.8334, 0.1417, 0.7908], ["O", "1a", 0.1228, 0.579, 0.7598], ["O", "1a", 0.1276, 0.1781, 0.7781], ["O", "1a", 0.1179, 0.505, 0.434], ["O", "1a", 0.1239, 0.9272, 0.4443], ["O", "1a", 0.1348, 0.5978, 0.2007], ["O", "1a", 0.1625, 0.3143, 0.0606], ["O", "1a", 0.1655, 0.739, 0.0616], ["O", "1a", 0.2421, 0.0777, 0.1605], ["O", "1a", 0.2882, 0.8222, 0.6656], ["O", "1a", 0.303, 0.9275, 0.2993], ["O", "1a", 0.3086, 0.9812, 0.9652], ["O", "1a", 0.3179, 0.3677, 0.2978], ["O", "1a", 0.316, 0.4717, 0.9347], ["O", "1a", 0.333, 0.3243, 0.6473], ["O", "1a", 0.3575, 0.2192, 0.4375], ["O", "1a", 0.4568, 0.9779, 0.5372], ["O", "1a", 0.4601, 0.563, 0.5369], ["O", "1a", 0.4711, 0.6983, 0.3952], ["O", "1a", 0.4912, 0.3664, 0.156], ["O", "1a", 0.4913, 0.7872, 0.1577], ["O", "1a", 0.5472, 0.1005, 0.8026], ["O", "1a", 0.553, 0.7032, 0.8035], ["O", "1a", 0.6449, 0.0378, 0.0725], ["O", "1a", 0.6947, 0.0068, 0.4012], ["O", "1a", 0.6992, 0.4034, 0.4058], ["O", "1a", 0.7378, 0.5294, 0.0644], ["O", "1a", 0.7766, 0.5397, 0.6687], ["O", "1a", 0.7744, 0.1382, 0.6723], ["O", "1a", 0.798, 0.41, 0.8208], ["O", "1a", 0.8812, 0.7813, 0.5385], ["O", "1a", 0.8872, 0.8817, 0.764], ["O", "1a", 0.9038, 0.1604, 0.912], ["O", "1a", 0.9113, 0.8939, 0.197], ["O", "1a", 0.9153, 0.2987, 0.2016], ["O", "1a", 0.9311, 0.7474, 0.9066], ["O", "1a", 0.9693, 0.2572, 0.533]], "relaxed_in": "r²SCAN", "starting_structure": "a measured one from the Crystallography Open Database"}, "ground_state": {"method": "r²SCAN", "program": "our DFT code", "energy_above_hull_meV_per_atom": 3, "magnetic_order": "none"}, "notes_on_the_results": {"notes": ["Charges from 0 to −4 were calculated, in a supercell of 112 atoms whose images lie 10.1 Å apart. There, at one mean-value k-point, away from Γ, VASP relaxed 23 defect structures with PBEsol, and then, with r²SCAN, the best at each charge that the defect held. A relaxation stops, often at its first step in the second functional, once it is predicted to gain under 4 meV more in the first or 8 meV in the second, and that gain is counted. One that runs out of steps may have up to 50 meV left. The size correction (after Kumagai and Oba) uses a static permittivity of 36 to 100 by axis. Of three sites it is on the one that is lowest at a charge of −2, by 0.25 and 0.41 eV in PBEsol. Its other charges were started only there, and on another site its levels may differ. Of the six sites that Ta has, only three were calculated.", "VASP then ran HSE06 on four of the defect's structures and on the perfect cell, with the atoms held. Those are the states that were stable in r²SCAN or might become so, and the hybrid hasn't tested any other charge. The valence-band top is the perfect cell's highest level, moved by r²SCAN's step from its k-point to the true top, and the gap of 3.7 eV is HSE06's by our DFT code. These values leave out spin–orbit coupling, which narrows the ground state's gap by 0.33 eV.", "A carrier that is widely spread in r²SCAN isn't shown to be localised in the hybrid. In so small a cell its exchange with itself and the size correction then make its level too deep, so that isn't settled. In our tests such acceptors came out 0.15 to 0.35 eV deeper than measured.", "As the Fermi level rises through the gap, the defect's charge seems to go from 0 to −2, then −3. (0/−2) isn't settled, and came out 0.42 eV above the valence-band top and 3.24 eV below the conduction-band bottom. It takes more than one electron at once, but there the charge −1 lies 0.01 eV higher, so near that a negative U isn't shown. (−2/−3) lies 1.24 eV above the valence-band top and 2.43 eV below the conduction-band bottom. No positive state was found to be stable in the gap.", "Counting from the valence-band top, the study from r²SCAN's energies, in the same gap, has (0/−1) at 0.11 eV; (−1/−2) at 0.91 eV; (−2/−3) at 1.93 eV.", "At a charge of −2, it has 6 O at 1.93 to 1.96 Å, where Ta had 6 O at 1.91 to 2.11 Å. At a charge of −3, with three unpaired electrons and 92% of the atoms' spin on one Co, it has 6 O at 2.00 to 2.17 Å, where Ta had 6 O at 1.91 to 2.11 Å. At a charge of 0, with two unpaired electrons and 51% of the atoms' spin on one Co, it has 6 O at 1.86 to 1.95 Å, where Ta had 6 O at 1.91 to 2.11 Å.", "Where Co has a partly filled d or f shell, its levels are less sure, since its structures and spins are r²SCAN's, and a hybrid too can misplace such a shell. No run was made at a positive charge, since the search stops where PBEsol shows no level of the defect's own for more holes, so such a state isn't ruled out.", "The remaining notes are on the crystal's structure and ground state.", "The ground state's band edges weren't searched for again with spin–orbit coupling, so its gap with that may be too wide.", "Without spin–orbit coupling, a wide gap in r²SCAN of an oxide of Bi is typically within about 10% of the measured edge of absorption."]}, "run_times": {"this_property": ["Our DFT code, r²SCAN single point (56 atoms, 12 k-points): 28 s on 16 vCPUs (AMD EPYC).", "Our DFT code, HSE06 single point with band energies (56 atoms, 9 k-points, bands at 3 k-points): 6.4 min on 32 vCPUs (AMD EPYC).", "Our DFT code, r²SCAN single point with band energies (56 atoms, 32 k-points, bands at 4 k-points): 45 s on 16 vCPUs (AMD EPYC).", "Our DFT code, r²SCAN DFPT Γ-point phonons, permittivity and Born charges with their ground state (56 atoms, 12 k-points, further k-points of its own for the field's response): 12 min on 16 vCPUs (AMD EPYC).", "pydefect, finite-size charge corrections, 27 runs: 2 to 4 s each on 4 vCPUs, summing to 76 s.", "Its runs, timed or not, include those on the perfect crystal, and the semilocal search for the defect's structures."]}}